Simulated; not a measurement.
{"formula": "SrS", "space_group": "Fm-3m", "property": "relaxed structure and ground state", "method": {"name": "revPBE", "program": "dft", "in_general": "The crystal is relaxed with density functional theory in a plane-wave PAW code, using revPBE, a GGA functional, with spin. DFT starts from a learned potential's guess (PET-MAD or PET-OMat) where that lies near the starting structure, and from the starting structure too where the guess goes far. A few collinear magnetic orders are tried wherever a moment survives, and the relaxation keeps the starting symmetry unless such an order lowers it. All this is at 0 K, for perfectly ordered crystals, without zero-point energy, spin–orbit coupling, a Hubbard U or long-range dispersion forces."}, "values": {"volume_Å3_per_atom": 28.61, "density_g_per_cm3": 3.47, "formation_energy_eV_per_atom": -2.098, "band_gap_eV": 2.68, "least_direct_gap_eV": 3.13, "magnetic_order": "none"}, "structure": {"cell": {"a": 6.117}, "sites": [["Sr", "4a", 0, 0, 0], ["S", "4b", 0.5, 0.5, 0.5]], "relaxed_in": "revPBE", "starting_structure": "a measured one from the Crystallography Open Database", "before_relaxation": {"space_group": "Fm-3m", "cell": {"a": 6.019}, "sites": [["Sr", "4a", 0, 0, 0], ["S", "4b", 0.5, 0.5, 0.5]]}}, "measured": ["Measured at an unlisted temperature: a = 6.019 Å (Rutt et al., Chemical Communications, 2006; COD 7101265). The relaxed volume is 5.0% larger."], "notes_on_the_results": {"notes": ["Relaxed SrS: space group Fm-3m, 2 atoms in the primitive cell, 28.61 Å³ per atom, 3.47 g/cm³", "Neighbours: Sr has 6 S at 3.06 Å [SrS₆ octahedron]. S has 6 Sr at 3.06 Å.", "Formation energy: −2.098 eV per atom, from fcc Sr (space group Fm-3m, ferromagnetic in revPBE, unlike the real metal) and orthorhombic S₈ (space group Fddd).", "Magnetism: no moments survive from a start with parallel spins.", "Band gap (revPBE): 2.68 eV, indirect, from Γ to X. The least direct gap is 3.13 eV, at X."]}, "run_times": {"this_calculation": ["revPBE single point, 2 runs (2 atoms): 1 s (6×6×6 k-mesh, spin-polarised) and 1 s (9×9×9 k-mesh) on 4 vCPUs (Intel Xeon).", "revPBE relaxation (2 atoms, 6×6×6 k-mesh, 4 steps): 3 s on 4 vCPUs (Intel Xeon).", "revPBE single point with band energies, 2 runs (2 atoms, 6×6×6 k-mesh): 1 s (bands at 46 k-points) and 1 s (bands at 6 k-points) on 4 vCPUs (Intel Xeon).", "Together these used 28 vCPU-seconds."]}}